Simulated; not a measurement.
{"material": "amorphous La₀.₇Y₀.₃O₁.₂₉N₀.₁₄ on 4H-SiC", "family": "amorphous insulators on GaN and silicon carbide", "design": {"channel": "4H-SiC", "host": "La", "guest": "Y", "share": 0.3, "nitrogen": 0.1}, "what": "one cell of amorphous La₀.₇Y₀.₃O₁.₂₉N₀.₁₄", "formula": "La28Y12N6O51", "method": "Quenched from the melt with the learned potential PET-MAD, which also gave the vibrations, and relaxed with its cell in r²SCAN (our DFT code). The gap with vibrations is from one snapshot, so its difference from the gap at rest is noisy. A gap is at Γ. It passes over one filled level for every 20 anions, and up to as many empty ones that are spread over fewer than ten atoms. The optical permittivity is from r²SCAN in VASP.", "check_against_measurements": {"summary": "Barriers for holes were compared with 18 photoemission values from three groups, mostly of simple oxides on GaN. A change of insulator within one group's values was 0.63 eV off, against 1.03 eV for predicting no change, but among the metal oxides alone it was hardly better than predicting no change. Barriers for electrons failed the same check (1.6 eV off, no better than no change), and oxynitrides, the interface's own dipole and the other properties are unchecked.", "properties": {"barrier for holes": {"bar": "missed, with an error in a change of 0.63 eV, where 0.5 was allowed and predicting no change gives 1.03", "least_change_taken_as_resolved": "0.65 eV"}}, "failed": {"barrier for electrons": "an error in a change of 1.63 eV, against a bar of 0.50 and 1.60 for predicting no change"}}, "known_limit": "Against 12 measured cases on GaN and SiC, ten of this method's conduction edges were within about 0.8 eV, as often high as low. MgO's was about 3 eV too low, and that of an oxide of Al and Ti 1.5 eV too high. So a change in the barrier for electrons between insulators was no better than predicting none.", "caveats": ["By our own rule, a cell is partly crystallised if its cations' strongest Bragg peak is over half a perfect crystal's. Glassy ones have 0.15 to 0.4 of it, and some lie between.", "The hybrid's gaps of these glasses can miss those of real films by about 2 eV either way. Silica's is 9.9 eV against a measured 8.9 (Afanas'ev and Stesmans, 2000), and MgO's barriers on GaN are 2.3 eV for holes and 0.1 for electrons, against a measured 1.2 and 2.8 (Supardan and colleagues, 2019)."], "quench_ps": 13.8, "partly_crystallised": false, "density_g_cm3": 5.544, "optical_permittivity_zz": 4.363, "gap_ev": {"r2scan": 2.455, "hse06": 3.191, "dielectric_dependent_pbe0": 3.767, "dielectric_dependent_pbe0_with_vibrations": 3.565}, "cations": {"La": {"anions_around": 5.929, "median_bond_angstrom": 2.448}, "Y": {"anions_around": 5.583, "median_bond_angstrom": 2.263}}, "largest_force_left_ev_angstrom": 0.066, "structure_from_learned_potential": {"lattice_angstrom": [[12.08, 0.0, 0.0], [0.0, 12.08, 0.0], [0.0, 0.0, 12.08]], "sites_fractional": [["La", 0.5186, 0.6488, 0.3815], ["O", 0.3335, 0.9987, 0.5662], ["La", 0.6282, 0.1599, 0.4156], ["O", 0.2199, 0.7943, 0.6365], ["O", 0.8371, 0.5884, 0.4674], ["O", 0.557, 0.4284, 0.1009], ["La", 0.3078, 0.1332, 0.3837], ["La", 0.8535, 0.0282, 0.1677], ["La", 0.9467, 0.2058, 0.9116], ["La", 0.2256, 0.613, 0.0458], ["La", 0.2301, 0.1899, 0.778], ["La", 0.4547, 0.348, 0.2371], ["La", 0.4955, 0.3619, 0.9099], ["O", 0.8031, 0.4728, 0.191], ["O", 0.1643, 0.2807, 0.2973], ["O", 0.6914, 0.3213, 0.5145], ["Y", 0.8147, 0.6387, 0.6361], ["O", 0.1146, 0.7289, 0.4278], ["La", 0.1472, 0.9312, 0.5103], ["O", 0.7252, 0.8883, 0.1008], ["O", 0.8256, 0.8182, 0.6302], ["N", 0.0778, 0.59, 0.9277], ["O", 0.2975, 0.3165, 0.6428], ["O", 0.4652, 0.0044, 0.3407], ["Y", 0.4823, 0.6378, 0.7426], ["N", 0.8036, 0.6241, 0.9942], ["La", 0.0185, 0.1343, 0.3706], ["Y", 0.9411, 0.5332, 0.0773], ["O", 0.7986, 0.143, 0.0177], ["La", 0.0692, 0.8084, 0.2416], ["O", 0.6219, 0.8076, 0.3945], ["N", 0.1961, 0.97, 0.3288], ["O", 0.7699, 0.9337, 0.833], ["O", 0.3272, 0.7301, 0.8434], ["O", 0.3046, 0.2571, 0.9394], ["La", 0.1209, 0.9593, 0.9793], ["O", 0.4563, 0.9368, 0.1197], ["O", 0.9472, 0.9469, 0.315], ["N", 0.6517, 0.9888, 0.5619], ["Y", 0.2773, 0.6741, 0.5182], ["La", 0.6583, 0.0889, 0.8851], ["O", 0.5591, 0.2007, 0.0242], ["Y", 0.4926, 0.9146, 0.4957], ["O", 0.5262, 0.9244, 0.8555], ["La", 0.3575, 0.9103, 0.7412], ["O", 0.4534, 0.2549, 0.4225], ["O", 0.7151, 0.0202, 0.3051], ["La", 0.1836, 0.2699, 0.1031], ["O", 0.2873, 0.0223, 0.8852], ["O", 0.1458, 0.1694, 0.5124], ["Y", 0.5998, 0.9007, 0.231], ["O", 0.0019, 0.6071, 0.6696], ["O", 0.8717, 0.221, 0.294], ["O", 0.9572, 0.3829, 0.9787], ["O", 0.6379, 0.2941, 0.2747], ["O", 0.9742, 0.8852, 0.0864], ["O", 0.1921, 0.5118, 0.5127], ["La", 0.8155, 0.3941, 0.3727], ["O", 0.3942, 0.4916, 0.3569], ["O", 0.0113, 0.86, 0.8449], ["O", 0.0673, 0.0862, 0.8159], ["N", 0.5386, 0.6185, 0.9397], ["La", 0.4428, 0.3957, 0.5617], ["O", 0.0719, 0.3263, 0.7432], ["La", 0.8443, 0.812, 0.9648], ["La", 0.1193, 0.7186, 0.7863], ["Y", 0.9889, 0.4707, 0.812], ["O", 0.5578, 0.2199, 0.7838], ["La", 0.7972, 0.9053, 0.4543], ["Y", 0.3364, 0.876, 0.2504], ["O", 0.4317, 0.591, 0.5676], ["La", 0.7077, 0.3119, 0.7059], ["O", 0.0047, 0.4088, 0.4433], ["La", 0.19, 0.4691, 0.3119], ["O", 0.2718, 0.4421, 0.1406], ["La", 0.4547, 0.789, 0.9888], ["Y", 0.6551, 0.8638, 0.7088], ["O", 0.4874, 0.805, 0.6483], ["La", 0.6428, 0.5968, 0.1133], ["N", 0.2306, 0.8012, 0.1124], ["O", 0.5379, 0.458, 0.7359], ["O", 0.0582, 0.1243, 0.0599], ["O", 0.8203, 0.481, 0.737], ["O", 0.815, 0.1615, 0.7736], ["O", 0.5193, 0.7246, 0.1964], ["Y", 0.7001, 0.5472, 0.8627], ["O", 0.6902, 0.3721, 0.9118], ["O", 0.6639, 0.6755, 0.7293], ["O", 0.9631, 0.01, 0.5325], ["La", 0.7214, 0.3064, 0.1012], ["La", 0.4072, 0.0954, 0.0279], ["La", 0.9171, 0.9943, 0.7168], ["O", 0.0793, 0.5914, 0.1934], ["Y", 0.0182, 0.5868, 0.4894], ["O", 0.3411, 0.1887, 0.1803], ["O", 0.3783, 0.7714, 0.4025], ["Y", 0.1296, 0.3395, 0.57]]}, "structure_after_r2scan": {"lattice_angstrom": [[11.918, 0.381, -0.268], [0.381, 12.127, 0.09], [-0.268, 0.09, 12.156]], "sites_fractional": [["La", 0.5162, 0.646, 0.3785], ["O", 0.3242, 0.9947, 0.5626], ["La", 0.6414, 0.1531, 0.4479], ["O", 0.1873, 0.7973, 0.6099], ["O", 0.83, 0.5711, 0.4667], ["O", 0.5588, 0.4309, 0.1191], ["La", 0.3284, 0.1374, 0.4314], ["La", 0.8568, 0.0216, 0.2053], ["La", 0.9392, 0.1995, 0.9318], ["La", 0.2534, 0.6329, 0.0211], ["La", 0.2299, 0.1801, 0.7823], ["La", 0.4576, 0.3497, 0.2519], ["La", 0.4953, 0.3673, 0.924], ["O", 0.8042, 0.461, 0.1967], ["O", 0.0807, 0.3789, 0.1849], ["O", 0.7408, 0.2897, 0.5321], ["Y", 0.8028, 0.62, 0.6344], ["O", 0.1281, 0.6669, 0.3827], ["La", 0.1076, 0.9668, 0.4741], ["O", 0.727, 0.8936, 0.1162], ["O", 0.8221, 0.7966, 0.6482], ["N", 0.1325, 0.5529, 0.8918], ["O", 0.2885, 0.2613, 0.611], ["O", 0.46, 0.0021, 0.3491], ["Y", 0.4781, 0.6363, 0.7487], ["N", 0.8119, 0.6248, 0.0057], ["La", 0.0932, 0.1885, 0.2471], ["Y", 0.9417, 0.5104, 0.0955], ["O", 0.801, 0.1294, 0.0374], ["La", 0.0795, 0.7984, 0.2302], ["O", 0.6207, 0.7983, 0.4045], ["N", 0.1806, 0.9831, 0.2961], ["O", 0.7646, 0.9265, 0.8483], ["O", 0.3179, 0.7386, 0.8345], ["O", 0.316, 0.2706, 0.924], ["La", 0.1329, 0.9591, 0.9831], ["O", 0.4561, 0.9572, 0.1224], ["O", 0.9527, 0.8889, 0.3463], ["N", 0.6431, 0.9783, 0.5741], ["Y", 0.2703, 0.6768, 0.5065], ["La", 0.6459, 0.0785, 0.9132], ["O", 0.5351, 0.2042, 0.0547], ["Y", 0.4925, 0.9011, 0.5006], ["O", 0.5259, 0.9162, 0.8542], ["La", 0.3399, 0.9067, 0.735], ["O", 0.4665, 0.2652, 0.4458], ["O", 0.716, 0.0136, 0.3279], ["La", 0.174, 0.3637, 0.0211], ["O", 0.2984, 0.0223, 0.8983], ["O", 0.1306, 0.1776, 0.4484], ["Y", 0.6002, 0.903, 0.2409], ["O", 0.9931, 0.5926, 0.6607], ["O", 0.8951, 0.2109, 0.2582], ["O", 0.9711, 0.3849, 0.9618], ["O", 0.6521, 0.2901, 0.3001], ["O", 0.98, 0.9102, 0.0948], ["O", 0.2059, 0.494, 0.534], ["La", 0.8274, 0.3728, 0.378], ["O", 0.3898, 0.4976, 0.3605], ["O", 0.0196, 0.8476, 0.8626], ["O", 0.0608, 0.0828, 0.8227], ["N", 0.5372, 0.6205, 0.9429], ["La", 0.4041, 0.4088, 0.5668], ["O", 0.0794, 0.314, 0.729], ["La", 0.8511, 0.8135, 0.9854], ["La", 0.1128, 0.7105, 0.7677], ["Y", 0.0004, 0.4604, 0.7975], ["O", 0.5616, 0.2186, 0.8089], ["La", 0.7985, 0.8849, 0.4738], ["Y", 0.335, 0.8901, 0.2487], ["O", 0.433, 0.6001, 0.5644], ["La", 0.7006, 0.3071, 0.7216], ["O", 0.019, 0.4151, 0.421], ["La", 0.1896, 0.4948, 0.2851], ["O", 0.2961, 0.4665, 0.1258], ["La", 0.4546, 0.8128, 0.9916], ["Y", 0.651, 0.8551, 0.7232], ["O", 0.4774, 0.8051, 0.6564], ["La", 0.6414, 0.595, 0.1165], ["N", 0.247, 0.8133, 0.0963], ["O", 0.5144, 0.4509, 0.7388], ["O", 0.1177, 0.1606, 0.0487], ["O", 0.8166, 0.4715, 0.7452], ["O", 0.8069, 0.1561, 0.7967], ["O", 0.5235, 0.7356, 0.1977], ["Y", 0.7098, 0.5461, 0.8767], ["O", 0.6953, 0.3727, 0.9312], ["O", 0.6581, 0.6643, 0.7352], ["O", 0.9416, 0.9945, 0.5564], ["La", 0.7192, 0.2941, 0.1228], ["La", 0.3669, 0.1258, 0.068], ["La", 0.9088, 0.9883, 0.7356], ["O", 0.0838, 0.6143, 0.1518], ["Y", 0.0145, 0.5777, 0.4835], ["O", 0.3045, 0.2265, 0.2312], ["O", 0.3701, 0.7732, 0.3956], ["Y", 0.1224, 0.3249, 0.5542]]}, "run_times": ["r²SCAN and HSE06 on the channel's crystal in our DFT code (8 atoms): 8 s on 16 vCPUs (Intel Xeon).", "melt, quench and vibrations of the glass with PET-MAD, 6 runs (97 atoms): 717 to 2,381 s each on 4 vCPUs (AMD EPYC, Intel Xeon).", "r²SCAN relaxation of the glass in our DFT code, 6 runs (97 atoms): 294 to 892 s each on 16 vCPUs (AMD EPYC, Intel Xeon).", "levels of the glass in our DFT code, once with HSE06 and twice with dielectric-dependent PBE0, 6 runs (97 atoms): 298 to 905 s each on 16 vCPUs (AMD EPYC, Intel Xeon).", "melt and quench of the insulator on the channel with PET-MAD, 10 runs (267 atoms): 892 to 1,541 s each on 16 vCPUs (AMD EPYC, Intel Xeon).", "r²SCAN relaxation of the stack in our DFT code, 10 runs (363 atoms): 247 to 696 s each on 16 vCPUs (AMD EPYC, Intel Xeon)."]}